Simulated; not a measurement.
{"formula": "BaPr2ZnO5", "space_group": "I4/mcm", "property": "phonon spectrum", "method": {"name": "harmonic phonons by finite displacements in r²SCAN", "program": "Our DFT code for the forces and phonopy 4.13 for the interpolation, with our own scripts for the force constants and sums", "known_error": "In our tests of r²SCAN on insulators without moments, the highest optical frequency at Γ, without any longitudinal shift, was typically 1.3% from the measured one (91 crystals) and the entropy at 298 K 1.2% (62), with nine in ten within about 6 and 4%, but one soft polar mode was 30% too low."}, "notes": ["The force constants are from frozen waves at 4 distinct wavevectors, on a superlattice that is at least 13 Å across.", "The LO–TO splitting is from Born charges and ε∞ found by perturbation theory in our DFT code with r²SCAN.", "The optical frequencies at Γ are without the shift of the longitudinal modes.", "The sums over the modes are given whether or not the crystal survives to each temperature, and leave out anharmonicity and thermal expansion.", "The sums also lack the part of the 4f electrons that are held in the core.", "An instability between the calculated wavevectors could be missed, as could a weak one to a uniform strain.", "The Debye temperature is that of a Debye spectrum with the same mean frequency, and can lie far from the usual one, which rests on the sound waves.", "The dispersion's lines are in the reciprocal axes of the conventional cell, and run from Γ up to the wave that doubles the primitive cell. A point with * is interpolated, which is least sure for the lowest branches, and can make a real mode imaginary. At ζ = 0 the longitudinal modes have their shift for that direction.", "Wavevectors q are in the reciprocal axes of the conventional cell.", "Our tests of these vibrations against measurement had no crystal with a partly filled 4f shell in the core.", "The remaining notes are on the crystal's structure and ground state.", "Pr is calculated as trivalent, with its 4f electrons held in the core, so their moment and levels are left out. Its PAW file is pslibrary's, regenerated with an added f projector that was set by agreement with VASP.", "Pr's filled 4f level can really lie above the anions' bands, and narrow the gap greatly.", "The gap in r²SCAN is usually too narrow, unless a real 4f level lies inside it."], "structure": {"cell": {"a": 6.831, "c": 11.589}, "sites": [["Ba", "4a", 0, 0, 0.25], ["Pr", "8h", 0.1724, 0.6724, 0], ["Zn", "4b", 0, 0.5, 0.25], ["O", "4c", 0, 0, 0], ["O", "16l", 0.144, 0.644, 0.3677]], "relaxed_in": "r²SCAN", "starting_structure": "a calculated one from the Open Quantum Materials Database"}, "values": {"has_imaginary_modes": false, "highest_frequency_cm-1": 668, "optical_frequencies_at_gamma_cm-1": [71, 71, 80, 88, 97, 97, 100, 100, 106, 120, 148, 148, 150, 158, 164, 165, 165, 170, 180, 180, 182, 203, 203, 205, 211, 211, 220, 220, 239, 258, 258, 258, 263, 280, 280, 288, 321, 321, 356, 365, 387, 400, 400, 496, 496, 570, 571, 571, 608, 623, 643], "highest_longitudinal_frequency_at_gamma_cm-1": 650, "frequencies_at_zone_boundary_cm-1": {"q = (1/2, 0, 1/2)": [65, 65, 73, 73, 94, 94, 99, 99, 110, 110, 115, 115, 132, 132, 135, 135, 151, 151, 158, 158, 180, 180, 188, 188, 202, 202, 220, 220, 222, 222, 224, 224, 248, 248, 264, 264, 298, 298, 327, 327, 364, 364, 381, 381, 407, 407, 497, 497, 574, 574, 597, 597, 649, 649], "q = (0, 0, 1)": [70, 70, 77, 77, 84, 84, 86, 88, 106, 112, 116, 119, 119, 136, 146, 146, 147, 147, 161, 172, 182, 182, 183, 183, 191, 191, 203, 211, 214, 226, 226, 250, 250, 279, 281, 281, 307, 320, 320, 320, 328, 331, 355, 403, 413, 413, 496, 496, 553, 567, 567, 640, 656, 668], "q = (1/2, 1/2, 0)": [76, 76, 78, 82, 83, 90, 100, 101, 103, 109, 112, 118, 122, 138, 148, 153, 156, 158, 158, 160, 163, 169, 182, 186, 188, 197, 201, 216, 216, 221, 233, 233, 236, 254, 266, 285, 301, 303, 306, 328, 352, 354, 380, 389, 409, 444, 496, 497, 561, 562, 563, 619, 633, 667]}, "dispersion_cm-1": {"(ζ, 0, 0)": {"ζ = 0": [0, 0, 0, 71, 71, 80, 88, 97, 99, 100, 100, 106, 120, 148, 150, 152, 158, 164, 165, 165, 170, 180, 182, 195, 203, 205, 211, 211, 213, 220, 239, 258, 258, 258, 263, 280, 280, 288, 303, 321, 356, 365, 387, 396, 400, 436, 496, 496, 570, 571, 608, 619, 623, 643], "ζ = 1/2*": [60, 64, 78, 80, 87, 91, 97, 104, 106, 114, 116, 118, 125, 133, 134, 138, 146, 153, 154, 158, 166, 186, 195, 196, 204, 204, 205, 217, 218, 228, 230, 230, 240, 241, 254, 292, 294, 309, 318, 330, 343, 374, 386, 387, 387, 425, 497, 497, 561, 581, 589, 610, 636, 657], "ζ = 1": [70, 70, 77, 77, 84, 84, 86, 88, 106, 112, 116, 119, 119, 136, 146, 146, 147, 147, 161, 172, 182, 182, 183, 183, 191, 191, 203, 211, 214, 226, 226, 250, 250, 279, 281, 281, 307, 320, 320, 320, 328, 331, 355, 403, 413, 413, 496, 496, 553, 567, 567, 640, 656, 668]}, "(ζ, ζ, 0)": {"ζ = 0": [0, 0, 0, 71, 71, 80, 88, 97, 99, 100, 100, 106, 120, 148, 150, 152, 158, 164, 165, 165, 170, 180, 182, 195, 203, 205, 211, 211, 213, 220, 239, 258, 258, 258, 263, 280, 280, 288, 303, 321, 356, 365, 387, 396, 400, 436, 496, 496, 570, 571, 608, 619, 623, 643], "ζ = 1/4*": [49, 50, 75, 80, 80, 82, 90, 91, 107, 109, 115, 117, 124, 132, 141, 145, 152, 160, 162, 169, 169, 174, 180, 190, 195, 210, 211, 216, 218, 219, 220, 230, 248, 265, 269, 272, 294, 298, 309, 342, 344, 369, 379, 384, 402, 443, 497, 497, 566, 568, 588, 619, 628, 655], "ζ = 1/2": [76, 76, 78, 82, 83, 90, 100, 101, 103, 109, 112, 118, 122, 138, 148, 153, 156, 158, 158, 160, 163, 169, 182, 186, 188, 197, 201, 216, 216, 221, 233, 233, 236, 254, 266, 285, 301, 303, 306, 328, 352, 354, 380, 389, 409, 444, 496, 497, 561, 562, 563, 619, 633, 667]}, "(0, 0, ζ)": {"ζ = 0": [0, 0, 0, 71, 71, 80, 88, 97, 97, 100, 100, 120, 127, 148, 148, 150, 158, 164, 165, 165, 170, 180, 180, 182, 203, 203, 211, 211, 220, 220, 226, 239, 258, 258, 263, 280, 280, 288, 321, 321, 356, 365, 387, 394, 400, 400, 496, 496, 571, 571, 608, 623, 643, 650], "ζ = 1/2*": [42, 42, 78, 78, 78, 86, 88, 89, 89, 109, 109, 118, 125, 128, 150, 150, 155, 155, 159, 171, 178, 178, 182, 189, 189, 192, 205, 205, 231, 232, 237, 237, 247, 277, 280, 281, 281, 281, 321, 321, 348, 360, 369, 398, 406, 406, 496, 496, 569, 569, 572, 642, 653, 654], "ζ = 1": [70, 70, 77, 77, 84, 84, 86, 88, 106, 112, 116, 119, 119, 136, 146, 146, 147, 147, 161, 172, 182, 182, 183, 183, 191, 191, 203, 211, 214, 226, 226, 250, 250, 279, 281, 281, 307, 320, 320, 320, 328, 331, 355, 403, 413, 413, 496, 496, 553, 567, 567, 640, 656, 668]}}, "density_of_states": {"bin_width_cm-1": 40, "percent_of_modes": [0, 6, 15, 13, 11, 13, 6, 6, 5, 5, 3, 0, 4, 0, 5, 2, 3]}, "mean_frequency_cm-1": 258, "mean_frequency_by_element_cm-1": {"Ba": 97, "Pr": 146, "Zn": 204, "O": 345}, "debye_temperature_of_the_mean_frequency_K": 495, "widest_gap_cm-1": 55, "branch_groups": [{"branches": 46, "range_cm-1": [0, 444], "kinetic_energy_percent": {"O": 49, "Pr": 26, "Ba": 13, "Zn": 12}}, {"branches": 2, "range_cm-1": [496, 498], "kinetic_energy_percent": {"O": 95}}, {"branches": 6, "range_cm-1": [553, 668], "kinetic_energy_percent": {"O": 95}}], "zero_point_energy_meV_per_atom": 48.0, "vibrational_free_energy_meV_per_atom": {"50 K": 48, "100 K": 45, "200 K": 31, "298 K": 8, "600 K": -102, "1000 K": -306}, "vibrational_entropy_J_per_K_mol_atoms": {"50 K": 2.2, "100 K": 7.8, "200 K": 18.4, "298 K": 26.4, "600 K": 42.4, "1000 K": 54.8}, "isochoric_heat_capacity_J_per_K_mol_atoms": {"50 K": 4.9, "100 K": 11.7, "200 K": 18.6, "298 K": 21.4, "600 K": 23.9, "1000 K": 24.6}, "isochoric_specific_heat_at_298_K_J_per_g_K": 0.341, "mean_on_site_force_constant_N_per_m": {"Ba": 90, "Pr": 217, "Zn": 202, "O": 136}, "rms_displacement_along_one_axis_at_298_K_Å": {"Ba": 0.087, "Pr": 0.066, "Zn": 0.072, "O": 0.094}, "rms_displacement_along_one_axis_at_0_K_Å": {"Ba": 0.038, "Pr": 0.031, "Zn": 0.039, "O": 0.062}, "rms_displacement_by_axis_at_298_K_Å": {"Ba": {"c": 0.085, "perpendicular to c": 0.089}, "Pr": {"c": 0.071, "perpendicular to c": 0.063}, "Zn": {"c": 0.058, "perpendicular to c": 0.078}, "O": {"c": 0.09, "perpendicular to c": 0.096}}}, "ground_state": {"method": "r²SCAN", "program": "our DFT code", "energy_above_hull_meV_per_atom": 0, "magnetic_order_without_4f_moments": "none"}, "notes_on_the_results": {"notes": ["The zone's boundary is listed only where a wave doubles the cell. The softest mode there has 57% of its kinetic energy on Ba and 32% on Pr. Ba moves furthest."]}, "run_times": {"this_property": ["Our DFT code, r²SCAN single point (18 atoms, 4×4×4 k-mesh): 11 s on 4 vCPUs (AMD EPYC).", "Our DFT code, r²SCAN single point, 41 runs: from 7 s (18 atoms, 4×4×4 k-mesh) to 29 s (36 atoms, 32 k-points) on 16 vCPUs (AMD EPYC), summing to 13 min.", "Our DFT code, r²SCAN DFPT permittivity and Born charges with their ground state (18 atoms, 32 k-points, 64-point k-mesh for the field's response in a reduced basis): 2.3 min on 16 vCPUs (AMD EPYC).", "phonopy, phonon spectrum and thermal properties from given force constants (18 atoms): 8 s on 4 vCPUs (Intel Xeon).", "phonopy, phonon density of states from given force constants (18 atoms): 4 s on 4 vCPUs (Intel Xeon).", "phonopy, phonon dispersion from given force constants (18 atoms): 2 s on 4 vCPUs (Intel Xeon).", "Together these used 4.2 vCPU-hours."]}}